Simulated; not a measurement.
{"formula": "BiGaO3", "space_group": "Pmc2_1", "property": "elastic stiffness", "method": {"name": "r²SCAN, from the stresses under strains of about 1% with the atoms relaxed, at 0 K", "program": "dft", "known_error": "In our tests of r²SCAN on semiconductors and insulators without moments, the bulk modulus was typically 6% from the measured one (167 crystals), and the shear modulus 4%, mostly too high (57)."}, "notes": ["The constants are the independent ones, in Voigt's notation, with x along a and y in the plane of a and b.", "The first three moduli are a polycrystal's, as Hill's means of Reuss's and Voigt's bounds, and they give the sound speeds and the Debye temperature. The hydrostatic bulk modulus is a single crystal's, in the limit of zero pressure. The minimum conductivity is Cahill's estimate of what vibrations alone would carry in the same solid fully disordered, at high temperature, and isn't the crystal's.", "An elastically stable crystal can still have unstable vibrations.", "The values leave out spin–orbit coupling.", "The remaining notes are on the crystal's structure and ground state.", "With spin–orbit coupling a gap in r²SCAN is usually too narrow, so it needn't be nearer the real one than the gap without."], "caution": "The crystal's structure or ground state is in some doubt; see the notes after the results.", "structure": {"cell": {"a": 3.641, "b": 5.855, "c": 6.032}, "sites": [["Bi", "2a", 0, 0.1735, 0], ["Ga", "2b", 0.5, 0.3084, 0.4327], ["O", "2a", 0, 0.2294, 0.3598], ["O", "2b", 0.5, 0.0381, 0.6175], ["O", "2b", 0.5, 0.4377, 0.1147]], "relaxed_in": "r²SCAN", "starting_structure": "a calculated one from the Alexandria database"}, "values": {"bulk_modulus_GPa": 104, "shear_modulus_GPa": 57.2, "young_modulus_GPa": 145, "poisson_ratio": 0.27, "elastically_stable": true, "elastic_constants_GPa": {"C11": 226, "C12": 105, "C13": 86.3, "C22": 202, "C23": 39.3, "C33": 124, "C44": 48.4, "C55": 59.4, "C66": 84.7}, "density_g_per_cm3": 8.44, "hydrostatic_bulk_modulus_GPa": 95.2, "bulk_modulus_bounds_GPa": [95.2, 113], "shear_modulus_bounds_GPa": [54.3, 60.0], "universal_anisotropy_index": 0.7, "bulk_over_shear_modulus": 1.82, "young_moduli_along_x_y_z_GPa": [135, 154, 91.6], "linear_compressibilities_along_x_y_z_per_TPa": [0.2, 3.52, 6.78], "longitudinal_sound_speed_km_per_s": 4.62, "transverse_sound_speed_km_per_s": 2.6, "mean_sound_speed_km_per_s": 2.9, "debye_temperature_K": 368, "minimum_lattice_thermal_conductivity_W_per_m_K": 1.0}, "ground_state": {"method": "r²SCAN", "program": "dft", "energy_above_hull_meV_per_atom": 42, "magnetic_order": "none"}, "notes_on_the_results": {"notes": ["The remaining notes are on the crystal's structure and ground state.", "Another structure of this formula, a measured one (COD 4002370) in space group Pcca, lies 26 meV per atom below the crystal.", "Without spin–orbit coupling, a wide gap in r²SCAN of an oxide of Bi is typically within about 10% of the measured edge of absorption."]}, "run_times": {"this_property": ["r²SCAN relaxation in a fixed cell for the elastic constants, 6 runs (10 atoms, 144 k-points): from 8 s (6 steps) to 18 s (7 steps) on 16 vCPUs, summing to 83 s.", "r²SCAN relaxation in a fixed cell for the elastic constants (10 atoms, 144 k-points, 2 steps): 17 s on 4 vCPUs (AMD EPYC).", "Together these used 23 vCPU-minutes."]}}